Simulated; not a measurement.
{"material": "amorphous SiO₂/largely crystalline HfO₂ with an oxide layer of 50% U and 50% Zr", "family": "dipole layers between amorphous silica and largely crystalline hafnia", "design": {"dopant": "U", "codopant": "Zr", "share": 50}, "added_cations_1e14_per_cm2": {"U": 3.63, "Zr": 3.63}, "method": "Learned potentials made this structure. NEP89 quenched the two films, and PET-MAD relaxed them, and then, with every mass set to 25 u, melted the middle of the stack at 5000 K, held it at 3200 K for 4.5 ps, cooled it to 1400 K in 9 ps and then to 100 K, and relaxed it. r²SCAN at 500 eV (PAW, Γ point, dipole correction) then relaxed it for up to 12 steps, towards 0.12 eV/Å. Atoms tagged 0 stayed where the potentials put them, and those tagged 2 moved as one body. The undoped stacks' and crystalline oxides' values were calculated beforehand in the DFT code, with the same PAW files. A threshold shift is the vacuum step of a blank, which is the same stack with a layer of HfO₂, less this stack's.", "check_against_measurements": "This method missed its check: for six elements, differences between mean shifts were 0.32 V off, where 0.25 was allowed and predicting no change gives 0.44. That supports a large change's direction, and not its size. The other quantities are unchecked. No measured shift was compared for U. No measured shift was compared for Zr.", "limits": "There is no silicon channel, gate metal or fixed charge, and the layer was put at the interface by hand. The potentials have no explicit long-range electrostatics. PET-MAD's energies favour large dipoles more than r²SCAN's do, so it probably exaggerates differences between layers. The slab's free faces can set its gap. The melt's height is fixed by an assumed volume for each oxide, which the added thickness mostly repeats.", "note": "This is one small glass. Its step scatters from glass to glass by 0.6 to 1.2 V, depending on the layer, so only the mean of many is a prediction. A state's shares are as the DFT code divides it among the atoms, and another division would give other shares.", "zero_of_the_shifts": "The blank only adds HfO₂ to HfO₂, which should shift nothing, yet its vacuum step lies 0.26 ± 0.05 V from that of the stack with no layer, for an unknown cause. So the zero of these shifts is unsure by about that much, and those from the blank were mostly more negative than the measured ones. This layer's mean shift is negative from the blank and positive from the stack with no layer, so the calculation doesn't show which way it moves a threshold.", "threshold_shift_of_all_cells_V": {"mean": -0.184, "standard_error": 0.067, "cells": 123, "mean_from_the_stack_with_no_layer": 0.084}, "r2SCAN": {"vacuum_step_hafnia_less_silica_eV": -1.474, "slab_gap_eV": 1.67, "highest_filled_state_shares": {"Si": 0.0, "O": 0.94, "Hf": 0.03, "U": 0.0, "Zr": 0.03}, "lowest_empty_state_shares": {"Si": 0.0, "O": 0.12, "Hf": 0.0, "U": 0.87, "Zr": 0.0}, "threshold_shift_V": -0.392, "largest_force_left_eV_per_angstrom": 0.094, "dopants": {"U": {"effective_coordination_number": 4.52, "oxygen_bond_angstrom": 2.008, "share_of_its_oxygens_on_Si": 0.33, "share_of_its_oxygens_on_Hf": 0.43}, "Zr": {"effective_coordination_number": 4.74, "oxygen_bond_angstrom": 2.029, "share_of_its_oxygens_on_Si": 0.26, "share_of_its_oxygens_on_Hf": 0.74}}, "Si_O_Si_bridges": 41, "oxygens_on_one_Si": 14, "O_O_bonds": 0}, "structure_from_the_learned_potentials": {"cell_angstrom": [10.5, 10.5, 30.0], "elements": "Si O O O O Si O Si O O O O O O O O Si O O O O Si Si O Si Si Si Si O O O O O O O O O Si O O O Si Si O O O Si O Si Si Si Si O O Si O O O O O O O Si Si O O Si Si O Si O O O O O O O Hf O O O O O O Hf Hf Hf Hf Hf Hf Hf O O Hf Hf Hf Hf Hf Hf Hf Hf Hf Hf O O O O O Hf O O O Hf O O Hf O O O O O O O O O O O O O Hf O O Hf O O O O O Hf O O O O O O O O O O O O O U O U O O Zr U O O Zr U O O O O O Zr Zr O O", "tags": "0000011001100101111111111000100010000001101111100111010010010100111111102211121211121211122221211111122122122111212211122212221222112222111221121111111111111111111111111111", "positions_angstrom": [[9.438, 1.567, 7.446], [3.667, 6.087, 7.606], [10.252, 8.343, 5.826], [7.912, 2.169, 7.599], [0.241, 3.894, 8.728], [2.377, 6.581, 14.814], [3.321, 1.898, 10.241], [0.986, 3.529, 7.354], [6.335, 0.138, 7.361], [7.168, 7.752, 16.053], [6.045, 5.733, 14.509], [3.45, 8.221, 9.129], [4.907, 9.695, 5.469], [3.845, 8.411, 19.475], [9.073, 8.654, 8.325], [0.731, 4.233, 13.01], [1.537, 5.451, 12.278], [5.104, 1.087, 11.926], [1.237, 5.785, 10.671], [10.044, 9.63, 13.134], [3.462, 5.312, 14.84], [6.436, 6.186, 10.554], [5.193, 2.071, 15.399], [3.161, 5.236, 12.182], [10.488, 5.177, 9.755], [6.342, 1.71, 7.716], [2.511, 9.424, 8.539], [1.383, 8.343, 6.029], [1.473, 6.615, 13.452], [2.467, 2.821, 7.477], [5.47, 8.047, 7.409], [5.261, 2.635, 6.9], [8.528, 3.826, 13.039], [9.355, 0.16, 6.666], [1.267, 4.969, 6.68], [10.402, 2.577, 6.59], [9.43, 6.233, 9.066], [3.481, 10.419, 5.881], [10.253, 1.352, 8.84], [1.92, 10.228, 9.799], [5.27, 6.226, 9.447], [2.72, 5.62, 6.359], [2.154, 0.941, 10.864], [9.736, 4.612, 11.016], [5.839, 1.828, 9.302], [3.24, 6.004, 18.706], [9.956, 3.674, 13.895], [7.583, 8.795, 6.081], [6.082, 9.27, 6.546], [4.916, 2.083, 10.615], [3.886, 1.225, 13.034], [8.903, 7.655, 9.581], [2.229, 6.995, 5.596], [0.734, 1.696, 11.116], [9.071, 9.065, 6.737], [2.196, 9.582, 5.311], [5.336, 8.82, 13.788], [1.453, 8.596, 7.635], [3.56, 4.339, 5.693], [7.372, 7.42, 10.051], [3.37, 10.364, 7.521], [9.18, 0.025, 10.773], [4.518, 7.212, 8.418], [3.714, 2.834, 6.38], [7.62, 9.172, 12.298], [9.699, 8.088, 10.923], [9.157, 9.331, 11.843], [8.398, 3.891, 11.415], [8.562, 2.428, 10.74], [9.799, 1.432, 10.394], [7.264, 4.788, 10.685], [3.457, 1.497, 5.45], [0.256, 9.86, 22.663], [3.76, 2.087, 22.871], [5.668, 8.77, 21.018], [0.102, 1.128, 18.986], [8.661, 10.199, 16.029], [7.259, 0.614, 24.252], [5.447, 3.54, 21.049], [7.255, 9.86, 22.664], [5.846, 2.978, 14.192], [1.842, 3.772, 17.411], [3.45, 2.794, 13.172], [5.507, 7.021, 24.683], [7.095, 4.99, 20.527], [3.758, 0.613, 24.25], [0.234, 4.838, 20.544], [3.659, 4.92, 20.48], [5.444, 7.464, 18.67], [2.007, 8.452, 23.147], [9.008, 3.205, 23.167], [9.006, 4.579, 24.636], [2.008, 1.764, 24.687], [7.004, 10.065, 17.102], [5.507, 8.451, 23.147], [0.229, 10.134, 20.532], [3.555, 4.831, 16.966], [8.92, 2.224, 19.46], [7.28, 9.978, 20.57], [1.939, 7.574, 19.322], [3.894, 10.052, 20.585], [7.256, 5.871, 24.262], [3.756, 5.871, 24.261], [7.285, 0.87, 18.807], [9.006, 7.02, 24.682], [5.506, 9.825, 24.614], [2.274, 1.054, 17.297], [2.005, 4.579, 24.636], [5.508, 3.203, 23.168], [1.963, 5.976, 20.913], [7.371, 8.774, 18.792], [1.424, 10.186, 15.32], [0.257, 5.87, 24.26], [8.972, 5.953, 20.674], [3.755, 4.611, 22.682], [0.258, 0.614, 24.25], [5.654, 0.803, 20.902], [5.335, 6.053, 20.416], [5.179, 9.092, 17.247], [0.256, 4.612, 22.681], [5.507, 4.579, 24.636], [7.258, 4.613, 22.681], [1.912, 8.766, 21.029], [0.257, 2.089, 22.872], [9.01, 9.824, 24.615], [2.006, 7.02, 24.681], [7.232, 6.275, 18.853], [3.757, 7.335, 22.866], [0.256, 7.334, 22.864], [9.007, 8.45, 23.147], [8.9, 8.652, 20.99], [9.129, 3.411, 21.074], [2.009, 3.203, 23.167], [9.008, 1.763, 24.689], [7.257, 7.334, 22.864], [7.259, 2.089, 22.873], [7.444, 4.111, 16.616], [0.1, 8.723, 19.125], [9.036, 7.357, 19.193], [5.51, 1.764, 24.689], [2.008, 9.826, 24.616], [2.194, 8.547, 17.581], [1.908, 3.398, 20.646], [3.752, 9.859, 22.662], [6.152, 1.196, 16.336], [2.059, 0.684, 20.516], [1.682, 6.083, 16.236], [10.178, 3.736, 18.76], [10.152, 2.118, 14.269], [8.952, 0.726, 20.847], [5.172, 3.547, 11.284], [4.268, 0.875, 14.605], [4.737, 4.432, 13.152], [2.645, 0.422, 12.343], [6.759, 7.772, 13.592], [3.124, 7.963, 15.042], [7.243, 3.458, 19.222], [0.148, 5.01, 17.08], [7.318, 5.859, 16.273], [0.391, 6.184, 18.95], [9.856, 4.518, 15.298], [10.179, 0.194, 14.784], [2.082, 2.085, 18.829], [3.997, 3.546, 18.914], [4.052, 0.906, 19.019], [5.795, 6.406, 12.02], [9.195, 6.475, 17.225], [8.311, 6.843, 13.64], [5.571, 2.2, 19.449], [3.076, 9.532, 16.26], [5.232, 6.081, 17.18], [4.378, 3.132, 16.294]]}, "structure_after_r2SCAN": {"cell_angstrom": [10.5, 10.5, 30.0], "elements": "Si O O O O Si O Si O O O O O O O O Si O O O O Si Si O Si Si Si Si O O O O O O O O O Si O O O Si Si O O O Si O Si Si Si Si O O Si O O O O O O O Si Si O O Si Si O Si O O O O O O O Hf O O O O O O Hf Hf Hf Hf Hf Hf Hf O O Hf Hf Hf Hf Hf Hf Hf Hf Hf Hf O O O O O Hf O O O Hf O O Hf O O O O O O O O O O O O O Hf O O Hf O O O O O Hf O O O O O O O O O O O O O U O U O O Zr U O O Zr U O O O O O Zr Zr O O", "tags": "0000011001100101111111111000100010000001101111100111010010010100111111102211121211121211122221211111122122122111212211122212221222112222111221121111111111111111111111111111", "positions_angstrom": [[9.438, 1.567, 7.446], [3.667, 6.087, 7.606], [10.252, 8.343, 5.826], [7.912, 2.169, 7.599], [0.241, 3.894, 8.728], [2.394, 6.609, 14.68], [3.33, 1.87, 10.236], [0.986, 3.529, 7.354], [6.335, 0.138, 7.361], [7.09, 7.743, 15.819], [5.994, 5.611, 14.381], [3.45, 8.221, 9.129], [4.907, 9.695, 5.469], [3.839, 8.402, 19.315], [9.073, 8.654, 8.325], [0.752, 4.213, 12.944], [1.564, 5.416, 12.193], [5.11, 1.0, 11.878], [1.273, 5.754, 10.595], [10.223, 9.613, 13.064], [3.452, 5.32, 14.702], [6.451, 6.117, 10.495], [5.246, 2.035, 15.275], [3.178, 5.13, 12.104], [10.493, 5.179, 9.728], [6.342, 1.71, 7.716], [2.511, 9.424, 8.539], [1.383, 8.343, 6.029], [1.507, 6.62, 13.317], [2.467, 2.821, 7.477], [5.47, 8.047, 7.409], [5.261, 2.635, 6.9], [8.526, 3.816, 12.974], [9.355, 0.16, 6.666], [1.267, 4.969, 6.68], [10.402, 2.577, 6.59], [9.43, 6.233, 9.066], [3.481, 10.419, 5.881], [10.253, 1.352, 8.84], [1.9, 10.218, 9.791], [5.304, 6.21, 9.391], [2.72, 5.62, 6.359], [2.154, 0.922, 10.855], [9.732, 4.648, 11.001], [5.85, 1.793, 9.292], [3.262, 6.024, 18.52], [9.958, 3.671, 13.805], [7.583, 8.795, 6.081], [6.082, 9.27, 6.546], [4.927, 2.02, 10.593], [3.905, 1.142, 12.99], [8.905, 7.651, 9.58], [2.229, 6.995, 5.596], [0.757, 1.712, 11.112], [9.071, 9.065, 6.737], [2.196, 9.582, 5.311], [5.282, 8.842, 13.506], [1.453, 8.596, 7.635], [3.56, 4.339, 5.693], [7.388, 7.398, 10.118], [3.37, 10.364, 7.521], [9.235, 0.008, 10.761], [4.518, 7.212, 8.418], [3.714, 2.834, 6.38], [7.738, 9.249, 12.389], [9.718, 8.068, 10.913], [9.252, 9.328, 11.838], [8.408, 3.879, 11.354], [8.592, 2.417, 10.705], [9.828, 1.423, 10.389], [7.273, 4.725, 10.573], [3.457, 1.497, 5.45], [0.24, 9.874, 22.449], [3.745, 2.1, 22.657], [5.671, 8.773, 20.799], [0.091, 1.102, 18.777], [8.683, 10.149, 15.902], [7.244, 0.628, 24.038], [5.431, 3.53, 20.823], [7.239, 9.874, 22.45], [5.929, 2.845, 14.024], [1.855, 3.779, 17.201], [3.478, 2.722, 13.161], [5.491, 7.035, 24.468], [7.104, 4.972, 20.317], [3.743, 0.627, 24.036], [0.232, 4.848, 20.352], [3.661, 4.924, 20.282], [5.434, 7.455, 18.513], [1.992, 8.466, 22.933], [8.992, 3.219, 22.953], [8.99, 4.593, 24.422], [1.993, 1.778, 24.473], [7.017, 10.03, 16.94], [5.492, 8.465, 22.933], [0.206, 10.127, 20.321], [3.585, 4.827, 16.806], [8.918, 2.215, 19.264], [7.272, 9.984, 20.368], [1.938, 7.591, 19.108], [3.874, 10.066, 20.375], [7.241, 5.885, 24.048], [3.741, 5.885, 24.047], [7.299, 0.848, 18.625], [8.991, 7.034, 24.468], [5.49, 9.839, 24.4], [2.23, 1.127, 17.094], [1.99, 4.593, 24.422], [5.493, 3.217, 22.954], [1.962, 5.973, 20.719], [7.37, 8.753, 18.598], [1.479, 10.204, 15.197], [0.241, 5.884, 24.046], [8.971, 5.959, 20.474], [3.74, 4.625, 22.468], [0.243, 0.628, 24.036], [5.628, 0.803, 20.66], [5.346, 6.046, 20.227], [5.178, 9.089, 17.092], [0.241, 4.626, 22.467], [5.491, 4.593, 24.422], [7.242, 4.627, 22.467], [1.889, 8.783, 20.812], [0.242, 2.103, 22.658], [8.995, 9.838, 24.401], [1.99, 7.034, 24.466], [7.24, 6.257, 18.646], [3.742, 7.348, 22.651], [0.241, 7.348, 22.65], [8.992, 8.464, 22.933], [8.902, 8.668, 20.776], [9.107, 3.426, 20.859], [1.994, 3.217, 22.953], [8.993, 1.777, 24.475], [7.241, 7.348, 22.65], [7.244, 2.103, 22.659], [7.447, 4.1, 16.454], [0.089, 8.721, 18.91], [9.034, 7.358, 18.998], [5.495, 1.777, 24.475], [1.993, 9.84, 24.402], [2.227, 8.604, 17.414], [1.911, 3.401, 20.435], [3.737, 9.873, 22.448], [6.173, 1.216, 16.28], [2.036, 0.697, 20.317], [1.694, 6.132, 16.098], [10.211, 3.715, 18.573], [10.153, 2.12, 14.197], [8.943, 0.743, 20.659], [5.212, 3.475, 11.269], [4.308, 0.796, 14.56], [4.765, 4.375, 13.11], [2.647, 0.366, 12.318], [6.693, 7.764, 13.422], [3.183, 7.969, 14.894], [7.24, 3.44, 19.018], [0.183, 5.029, 16.927], [7.334, 5.851, 16.106], [0.39, 6.185, 18.761], [9.838, 4.539, 15.184], [10.221, 0.194, 14.698], [2.057, 2.1, 18.643], [3.997, 3.563, 18.686], [3.996, 0.924, 18.802], [5.764, 6.266, 11.953], [9.192, 6.508, 17.025], [8.216, 6.788, 13.536], [5.565, 2.195, 19.209], [3.14, 9.557, 16.084], [5.265, 6.058, 17.01], [4.413, 3.152, 16.072]]}, "run_times": ["melt and quench of 2 cells with the learned potential PET-MAD, 64 runs (172 atoms): 4,223 to 6,069 s each on 4 vCPUs (AMD EPYC).", "r²SCAN relaxation, 127 runs (172 atoms): 439 to 5,403 s each on 16 vCPUs (AMD EPYC, Intel Xeon).", "HSE06 single point, 4 runs (172 atoms): 706 to 1,193 s each on 16 vCPUs (AMD EPYC, Intel Xeon)."]}